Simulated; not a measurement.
{"formula": "CaLaAgSi3", "space_group": "Fmmm", "property": "optical response and colour of a metal", "method": {"name": "r²SCAN", "program": "dft", "known_error": "In our tests on 21 metals, its reflectance near 633 nm missed the measured one by 4 percentage points in the median, but by 19 to 28 in copper, TiN and AuAl₂, and in an earlier test by 38 in VN."}, "notes": ["The spectrum is that of independent particles, without local fields or spin–orbit coupling. The free electrons' damping isn't calculated, but taken as 0.1 eV. The transitions between bands are smeared by 0.1 eV, and their lifetimes, which would smooth peaks and dips, are left out.", "A reflectance is a flat surface's at normal incidence, and the colour is that of its mirror reflection in daylight. They and ε are means over polarisations. The film is free-standing and has that mean ε, and the sunlight is AM1.5G. The sphere is far smaller than the wavelength, and a value for a range is a mean over photon energy. The dip is the lowest clear local minimum from 390 to 750 nm, and its place is only rough.", "r²SCAN misplaces the f levels of La, so the transitions from or to them are unreliable.", "The lowest plasmon is taken as the first energy at which ε₁ rises through zero with an ε₂ under 2, or under 5 if that zero is sharp. The strongest peak of energy loss can lie far higher. Over 8 eV ε₁ often grazes zero, so the plasmon can be many eV wide, and another zero could have counted. Its energy hasn't been tested against measurement."], "structure": {"cell": {"a": 8.336, "b": 8.784, "c": 14.483}, "sites": [["Ca", "8f", 0.25, 0.25, 0.25], ["La", "8h", 0, 0.2443, 0], ["Ag", "8i", 0, 0, 0.3302], ["Si", "8i", 0, 0, 0.1618], ["Si", "16n", 0.2464, 0, 0.0814]], "relaxed_in": "r²SCAN", "starting_structure": "a calculated one from the Open Quantum Materials Database"}, "values": {"unscreened_plasma_energy_of_free_electrons_eV": 3.04, "least_unscreened_plasma_energy_over_polarisations_eV": 2.21, "polarisation_of_plasmon_and_onset": "along c", "lowest_plasmon_eV": 13.46, "interband_onset_eV": null, "reflectance_percent": {"450 nm": 44, "550 nm": 45, "633 nm": 38, "650 nm": 38}, "permittivity_at_633_nm": {"ε1": 10, "ε2": 12}, "dip_in_reflectance": {"wavelength_nm": 650, "reflectance_percent": 38}, "interband_ε2": {"0.5 eV": 23, "0.75 eV": 22, "1 eV": 16, "1.25 eV": 13, "1.5 eV": 14, "2 eV": 12, "3 eV": 15, "5 eV": 8.0}, "colour_CIELAB": {"L*": 72, "a*": -5, "b*": -2, "C*": 5}, "sunlight_absorbed_by_an_opaque_piece_percent": 54, "daylight_through_a_10_nm_film_percent": 27, "width_of_hyperbolic_range_eV": 0.0, "absorption_of_a_small_sphere_in_water_um2_per_um3": {"400 to 700 nm": 12, "700 to 1350 nm": 7.1}, "mean_interband_ε2_from_800_to_2500_nm": 17}, "ground_state": {"method": "r²SCAN", "program": "dft", "energy_above_hull_meV_per_atom": 0, "magnetic_order": "none"}, "notes_on_the_results": {"notes": ["The free electrons' plasma energy is 3.04 eV (3.2 along a, 2.2 along b and 3.6 along c). The plasmon is given for light polarised along c, where the crystal conducts best. That polarisation's ε₁ first rises through zero at 0.91 eV, but with an ε₂ of 18 that is too damped to count as a plasmon. The lowest zero that is sharp, or has little loss, is the plasmon at 13.46 eV.", "Up to 8 eV, the mean ε₂ of the transitions between bands has a local peak of 18 at 2.4 eV. For light polarised along c, the ε₂ of the transitions between bands is already over 1 at 0.3 eV, the lowest energy that is looked at, so no onset is given. A clear window, in which it stays under 1 just above the plasmon, is looked for only where the plasmon lies under 5 eV.", "At 633 nm, by axis, ε is 16 + 15i along a, 4.3 + 6.5i along b and 10 + 13i along c. Depending on the polarisation, it reflects 45% along a, 28% along b and 42% along c, a contrast of 17 points.", "Between 0.5 and 5 eV, a small sphere of it in water absorbs with its most prominent peak at 1.79 eV, where its cross-section for each volume is 10 μm² per μm³ and ε is 1.8 + 8.3i for the polarisation that absorbs most. By 5 eV that cross-section has risen further, to 62. The sphere's plasmon needs ε₁ near −3.5 and a small ε₂.", "From 3.31 eV to 4.34 eV, ε₁ is negative for one polarisation and positive for another, and that is the widest of several such stretches. But to count as hyperbolic it has to be larger in size than ε₂ in both, and no such range is 0.05 eV wide. Within that stretch it comes nearest at 3.96 eV, where ε is −5.2 + 10i along a, 3.7 + 10i along b and −4.1 + 10i along c."]}, "run_times": {"this_property": ["r²SCAN single point with independent-particle optics (12 atoms, 243 k-points, 109 empty bands): 29 min on 4 vCPUs (AMD EPYC)."]}}